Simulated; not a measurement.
{"formula": "AgSb", "space_group": "P-1", "property": "Mössbauer parameters", "of": {"nucleus": "121Sb"}, "method": {"name": "r²SCAN", "program": "dft", "known_error": "In our tests its isomer shifts missed 16 measured ones by 0.5 mm/s on average, and its quadrupole couplings missed 83 measured ones of various elements, three of them Sb's, by 10% in the median."}, "notes": ["The parameters are for atoms at rest. Velocities are for the γ ray of 37.13 keV. The coupling is eQVzz, for the ground level's tabulated quadrupole moment Q of −543 mb (Stone, IAEA, INDC(NDS)-0833, 2021).", "The isomer shift is against InSb, from the density at the nucleus by a straight line that is fitted to the measured shifts of 16 sites. In our tests that line put InSb itself at +0.47 mm/s, and not at zero. How well it ranks similar crystals hasn't been tested.", "Spin–orbit coupling is left out, which can move the gradients at and beside Sb. In our tests it moved some heavy elements' by next to nothing, and Bi's in Bi₂Se₃ by over half."], "structure": {"cell": {"a": 4.457, "b": 4.736, "c": 5.103, "alpha": 110.84, "beta": 94.36, "gamma": 103.71}, "sites": [["Ag", "2i", 0.1602, 0.0244, 0.2804], ["Sb", "2i", 0.3018, 0.5661, 0.8054]], "relaxed_in": "r²SCAN", "starting_structure": "a calculated one from the Alexandria database"}, "values": {"sites": {"Sb": {"isomer_shift_mm_per_s": -1.99, "quadrupole_coupling_mm_per_s": 4.81, "Vzz_1e21_V_per_m2": -11.0, "asymmetry": 0.19, "Vzz_axis": "at 49° to its shortest bond (to Ag)"}}}, "ground_state": {"method": "r²SCAN", "program": "dft", "energy_above_hull_meV_per_atom": 121, "magnetic_order": "none"}, "notes_on_the_results": {"notes": ["By Löwdin's projections, Sb's valence shell holds 1.81 s and 3.51 p electrons, of which the p orbital along the axis of Vzz holds 1.30 electrons, and the two across it 1.11 each on average. These counts move charge from anions to cations, so they compare only between sites with like neighbours, and to about 0.03 electron. In our tests an imbalance of under 0.2 electron followed the gradient poorly. In a few test crystals an s electron was worth about −19 mm/s of shift, and a p electron +1."]}, "run_times": {"this_property": ["r²SCAN single point with electric field gradients, 2 runs (4 atoms): 36 s (4,284 k-points) and 82 s (10,800 k-points) on 16 vCPUs (Intel Xeon).", "r²SCAN single point (4 atoms, 2,310 k-points): 53 s on 16 vCPUs (Intel Xeon).", "Together these used 46 vCPU-minutes."]}}